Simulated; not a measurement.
{"formula": "Ti5Rh6Al", "space_group": "Immm", "property": "plasma frequency and Fermi velocity", "method": {"name": "r²SCAN", "program": "The DFT code and BoltzTraP2 26.3.1", "known_error": "In our tests on 28 metals, its plasma frequencies missed the measured ones by 13% in the median and were mostly too high, most of all in the magnets Fe and FeSn, at 1.7 and 2.6 times the measured."}, "notes": ["BoltzTraP2 interpolated the bands from 4928 irreducible k-points. The sums over the Fermi surface are at 300 K, without spin–orbit coupling. The plasma frequency is Drude's, unscreened. All electrons are taken to have one mean free path λ, which isn't calculated. Correlations that make electrons heavier are left out.", "These are the figures of the magnetic order that is given, and can change much with that order.", "The remaining notes are on the crystal's structure and ground state.", "r²SCAN can give a metal moments that are too large, or that the real one lacks, and can choose the wrong order."], "caution": "The crystal's structure or ground state is in some doubt; see the notes after the results.", "values": {"plasma_frequency_eV": 3.48, "rms_fermi_velocity_1e5_m_per_s": 3.22, "resistivity_times_mean_free_path_1e-16_ohm_m2": 14.7, "lowest_plasma_frequency_eV": 2.05, "highest_plasma_frequency_eV": 4.95, "resistivity_times_mean_free_path_along_best_axis_1e-16_ohm_m2": 8.06, "resistivity_times_mean_free_path_along_worst_axis_1e-16_ohm_m2": 36.5}, "structure": {"cell": {"a": 4.168, "b": 6.744, "c": 12.367}, "sites": [["Ti", "2a", 0, 0, 0], ["Ti", "4i", 0, 0, 0.3269], ["Ti", "4j", 0.5, 0, 0.1521], ["Rh", "4h", 0, 0.2256, 0.5], ["Rh", "8l", 0, 0.2648, 0.1679], ["Al", "2d", 0.5, 0, 0.5]], "relaxed_in": "r²SCAN", "starting_structure": "a calculated one from the Alexandria database"}, "ground_state": {"method": "r²SCAN", "program": "dft", "energy_above_hull_meV_per_atom": 14, "magnetic_order": "antiferromagnetic", "kind_of_order_is_decided_in_this_method": false}, "notes_on_the_results": {"notes": ["The plasma frequency is 4.95 eV along b, 2.77 along a and 2.05 along c, with a root mean square of 3.48. On their own k-mesh, these sums have 0.65 states per eV and atom at the Fermi level.", "The resistivity times λ is 8.06 × 10⁻¹⁶ Ω m² along b, 19.2 along a and 36.5 along c, with a harmonic mean of 14.7.", "The remaining notes are on the crystal's structure and ground state.", "The magnetic order is undecided, since the lowest states are too close to rank with confidence."]}, "run_times": {"this_property": ["r²SCAN single point with band energies, 43 runs (24 atoms, 240 k-points, spin-polarised): from 52 s (bands at 50 k-points) to 2.4 min (bands at 260 k-points) on 16 vCPUs (AMD EPYC), summing to 69 min.", "BoltzTraP2, band interpolation and Boltzmann transport, 5 runs (24 atoms): from 6 s (28 bands, 50 irreducible k-points) to 33 s (28 bands, 1,884 irreducible k-points) on 4 vCPUs (AMD EPYC), summing to 62 s.", "BoltzTraP2, band interpolation and Boltzmann transport (24 atoms, 28 bands, 4,928 irreducible k-points): 2.5 min on 32 vCPUs (AMD EPYC).", "Together these used 20 vCPU-hours."]}}